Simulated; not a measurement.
{"formula": "YSc(AsO4)2", "space_group": "I-4m2", "property": "lattice thermal conductivity", "of": {"temperature_K": 600}, "method": {"name": "the phonons' Boltzmann equation with three-phonon, four-phonon and isotope scattering, and wave-like tunnelling between branches, on forces from r²SCAN", "program": "The DFT code, phono3py 4.13 and FourPhonon 1.3, with our own scripts for the force constants", "known_error": "In our test of r²SCAN near 300 K on 7 crystals with such strongly damped phonons, it was typically a factor of 1.4 from the measured value, and mostly too low."}, "notes": ["Y and Sc are ordered here on sites with like surroundings, over which a real sample may mix them at random. The conductivity is the ordered model's. Scattering by disorder is left out, so the disordered alloy's may be several times lower, above all where it mixes unlike masses.", "The conductivity is a mean over directions, for the perfect lattice as it is at 0 K, whether or not that survives to this temperature.", "The force constants were fitted to the forces in 118 randomly displaced supercells, with Born charges found by perturbation theory with r²SCAN.", "The strongest bonds set the cubic forces' share, which says little of a loosely held atom.", "The carriers' medians are weighted by the heat that each mode carries, and that of the free path needn't be the product of the other two. These medians follow whichever modes still carry the heat, so more scattering can raise them.", "Branches are counted from the lowest at each wavevector.", "The phonons' mesh has 686 wavevectors, and a listed mode's share of the heat is that of all its equivalent wavevectors together. The modes nearest Γ also stand for the longer waves that the mesh misses, so their shares, and those of the lowest frequencies, depend on the mesh.", "Tunnelling between branches is in the conductivity, and is left out of the shares of the heat and of the medians.", "An element's sites are numbered in the order in which the structure lists them.", "Wavevectors q are in the reciprocal axes of the conventional cell.", "The remaining notes are on the crystal's structure and ground state.", "The gap in r²SCAN is typically 20 to 30% too narrow, by our tests."], "caution": "Some of these results are doubtful; see the notes after them.", "values": {"conductivity_W_per_m_K": 3.8, "conductivity_by_axis_W_per_m_K": {"a": 3.5, "b": 3.5, "c": 4.3}, "isotopically_pure_conductivity_W_per_m_K": 3.8, "conductivity_in_100_nm_grains_W_per_m_K": 3.2, "conductivity_by_axis_within_one_100_nm_grain_W_per_m_K": {"a": 2.9, "b": 2.9, "c": 3.7}, "frequency_below_which_heat_is_carried_in_100_nm_grains_cm-1": {"50%": 89, "90%": 262}, "percent_of_heat_by_the_lowest_three_branches_in_100_nm_grains": 65, "lattice_thermal_diffusivity_mm2_per_s": 1.2, "isochoric_heat_capacity_MJ_per_m3_K": 3.04, "heat_carriers": {"median_free_path_nm": 12, "median_speed_km_per_s": 3.5, "median_lifetime_ps": 3.0, "percent_of_heat_capacity_that_carries_half_the_heat": 1.1}, "frequency_below_which_heat_is_carried_cm-1": {"50%": 79, "90%": 232}, "percent_of_heat_by_frequency_cm-1": {"0 to 50": 22, "50 to 100": 43, "100 to 150": 14, "150 to 200": 8, "200 to 250": 4, "250 to 300": 2, "300 to 350": 2, "350 to 400": 1, "over 400": 4}, "percent_of_heat_by_branch": {"1": 34, "2": 22, "3": 15, "4": 4, "5": 2, "6": 3, "7 to 36": 20}, "modes_that_carry_the_most_heat": [{"branch": 3, "at": "q = (1/7, 0, 1/7)", "equivalent_wavevectors": 8, "frequency_cm-1": 79, "speed_km_per_s": 7.6, "lifetime_ps": 4.0, "percent_of_heat": 3.9}, {"branch": 2, "at": "q = (1/7, 0, 0)", "equivalent_wavevectors": 4, "frequency_cm-1": 28, "speed_km_per_s": 4.0, "lifetime_ps": 25, "percent_of_heat": 3.8}, {"branch": 1, "at": "q = (1/7, 0, 1/7)", "equivalent_wavevectors": 8, "frequency_cm-1": 34, "speed_km_per_s": 3.5, "lifetime_ps": 16, "percent_of_heat": 3.4}, {"branch": 1, "at": "q = (1/7, 0, 0)", "equivalent_wavevectors": 4, "frequency_cm-1": 16, "speed_km_per_s": 2.3, "lifetime_ps": 66, "percent_of_heat": 3.3}, {"branch": 3, "at": "q = (1/7, 0, 0)", "equivalent_wavevectors": 4, "frequency_cm-1": 50, "speed_km_per_s": 7.1, "lifetime_ps": 6.3, "percent_of_heat": 2.9}, {"branch": 3, "at": "q = (0, 0, 1/7)", "equivalent_wavevectors": 2, "frequency_cm-1": 66, "speed_km_per_s": 8.4, "lifetime_ps": 6.1, "percent_of_heat": 2.3}, {"branch": 3, "at": "q = (1/7, 1/7, 1/7)", "equivalent_wavevectors": 8, "frequency_cm-1": 88, "speed_km_per_s": 7.1, "lifetime_ps": 3.0, "percent_of_heat": 2.2}, {"branch": 2, "at": "q = (1/7, 0, 1/7)", "equivalent_wavevectors": 8, "frequency_cm-1": 46, "speed_km_per_s": 4.4, "lifetime_ps": 6.5, "percent_of_heat": 2.1}], "heat_capacity_weighted_anharmonic_linewidth_percent_of_frequency": 4.2, "cubic_forces_at_classical_thermal_displacements_percent_of_harmonic": 20, "four_phonon_percent_of_heat_carrying_phonons_scattering": 12, "tunnelling_percent_of_conductivity": 18}, "structure": {"cell": {"a": 6.917, "c": 6.192}, "sites": [["Y", "2a", 0, 0, 0], ["Sc", "2c", 0, 0.5, 0.25], ["As", "2b", 0, 0, 0.5], ["As", "2d", 0, 0.5, 0.75], ["O", "8i", 0.1878, 0, 0.6749], ["O", "8i", 0.3205, 0, 0.0669]], "relaxed_in": "r²SCAN", "starting_structure": "a calculated one from the Alexandria database"}, "ground_state": {"method": "r²SCAN", "program": "dft", "energy_above_hull_meV_per_atom": 19, "magnetic_order": "none"}, "notes_on_the_results": {"notes": ["The conductivity would be 15% higher without four-phonon scattering, and unchanged in the relaxation-time approximation.", "Our own correction for the longest sound waves, which phono3py's mesh samples poorly, gives 11% of the conductivity.", "The grains' walls are taken to scatter every phonon. The conductivity in grains includes 0.67 W/(m K) of tunnelling, which was calculated again with the walls' scattering added to the modes' widths. The values by axis within one grain include tunnelling.", "Tunnelling isn't calculated again for the mean values without four-phonon scattering and with one isotope of each element, but is held at 0.67 W/(m K).", "By the fitted force constants, the lowest optical mode at Γ is 88 cm⁻¹, moving the atoms mostly perpendicular to c, with 100% of its kinetic energy on O (60% on O2 and 40% on O1); and the lowest mode of the waves that double the cell, at the zone-boundary point q = (0, 0, 1), is 74 cm⁻¹, moving the atoms mostly perpendicular to c, with 37% of its kinetic energy on As (24% on As2 and 13% on As1), 28% on Y, 24% on O (15% on O2) and 11% on Sc. A mode can be low because its atoms are heavy, so these shares needn't show which atom is held most loosely.", "At 600 K its phonons are strongly damped. Heat then also shifts their frequencies, which is left out, and can change the value by a third or more.", "A separate calculation of its harmonic spectrum, by frozen waves, found no imaginary mode at its own wavevectors."]}, "run_times": {"this_property": ["Drawing of randomly displaced supercells: 2 s on 4 vCPUs (Intel Xeon).", "r²SCAN single point, 62 runs: from 12 s (48 atoms, 4 k-points) to 25 s (48 atoms, 2×2×2 k-mesh) on 4 vCPUs (AMD EPYC), summing to 20 min.", "r²SCAN single point, 60 runs: from 6 s to 13 s (both of those: 48 atoms, 12 k-points) on 16 vCPUs, summing to 9.2 min.", "r²SCAN DFPT permittivity and Born charges with their ground state (12 atoms, 4×4×4 k-mesh, further k-points of its own for the field's response): 19 s on 4 vCPUs (AMD EPYC).", "phono3py and FourPhonon, phonon Boltzmann transport with three-phonon scattering and randomly sampled four-phonon processes, after a fit of force constants to given forces (12 atoms, 686 three-phonon q-points): 3.8 min on 16 vCPUs (AMD EPYC).", "Together these used 4.8 vCPU-hours."]}}